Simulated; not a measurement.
{"material": "amorphous Ti₄₂Ta₂₃Zr₁₉Al₁₆ oxide", "family": "amorphous high-κ oxides", "design": {"base": "Ti", "second": "Zr", "second_percent": 19, "third": "Al", "third_percent": 16, "fourth": "Ta", "fourth_percent": 23, "nitrogen": 0}, "nominal_atomic_percent": {"Al": 5.27, "O": 67.05, "Ta": 7.58, "Ti": 13.84, "Zr": 6.26}, "method": "One cell of this glass, which learned potentials quenched from the melt and DFT then relaxed. One cell's values scatter about the glass's. Springs kept the hot anions from pairing. So fast a quench leaves more disorder than a real glass has, and the composition may really crystallise or unmix. VASP then calculated the cells in r²SCAN+rVV10 at one k-point, without spin. A cell counts as relaxed if no force is over 0.15 eV/Å. A learned potential proposes how the ions follow a strain or a field, and directions in which it slides are pinned. That can leave one cell's modulus a fifth too high. The moduli are Voigt's averages, an upper bound. Neighbours are counted within 1.32 times the cation's usual distance to its three nearest anions, and their means are over the cations. The mean bond length averages each kind of bond's median. The formation energy is from the elements' crystals and molecules, whose runs had their own cutoff and k-meshes, with no correction. The electrons' responses are plain r²SCAN's. The spectrum is of independent electrons on a finer mesh, with the empty bands raised by HSE06's shift. Tauc's line is fitted where α is 30,000 to 200,000 per cm, and no gap is given where it ends well below the cells' lowest transitions. The index is at 633 nm, from ε∞ in a finite field, with that spectrum's dispersion.", "check_against_measurements": {"summary": "Against measurements on dense films and bulk glasses of oxides and oxynitrides, this method's mean error, and its root-mean-square error in a change, were: density 1% low and 5% (45 cases); Young's modulus 18% low and 21% (29 cases); index 1% high and 3% (34 cases); dielectric constant κ 3% low and 37% (76 cases); Tauc gap 13% low and 23% (31 cases, and 1 with no value). Over amorphous materials of all sorts, they were 1% high and 2% for 50 bond lengths, and 1% high and 13% for 53 coordination numbers. No formation energy or thermal conductivity was compared.", "properties": {"density": {"bar": "met", "least_change_taken_as_resolved": "12%"}, "Young's modulus": {"bar": "missed, with an error in a change of 21% (23% among films), against a bar of 11% and 64% for predicting no change", "least_change_taken_as_resolved": "26%"}, "refractive index": {"bar": "missed, with an error in a change of 4.1% among films, against a bar of 3.5% and 19% for predicting no change", "least_change_taken_as_resolved": "7%"}, "dielectric constant κ": {"bar": "missed, with an error in a change of 37% (45% among films), against a bar of 15% and 90% for predicting no change", "least_change_taken_as_resolved": "57%"}, "Tauc gap": {"bar": "missed, with an error in a change of 23%, against a bar of 9% and 39% for predicting no change", "least_change_taken_as_resolved": "26%"}, "mean bond length": {"bar": "missed, with an error in a change of 2.7% among films, against a bar of 2% and 22% for predicting no change", "least_change_taken_as_resolved": "4%"}, "mean coordination number": {"bar": "missed, with an error in a change of 13% (15% among films), against a bar of 10% and 69% for predicting no change", "least_change_taken_as_resolved": "17%"}}}, "atoms_in_the_cell": {"Al": 6, "O": 67, "Ta": 8, "Ti": 13, "Zr": 6}, "density_g_per_cm3": 5.363, "youngs_modulus_gpa": 126.038, "mean_coordination": 5.727, "mean_bond_length_angstrom": 1.979, "formation_energy_ev_per_atom": -3.279, "static_dielectric_constant": 21.26, "refractive_index": 2.195, "tauc_gap_ev": 4.34, "bulk_modulus_gpa": 89.217, "shear_modulus_gpa": 49.835, "electronic_dielectric_constant": 4.598, "hse06_gap_between_levels_at_gamma_ev": 4.216, "failures": [], "structure_from_the_learned_potential": {"cubic_cell_side_angstrom": 10.647, "positions_angstrom": {"Al": [[9.119, 6.254, 8.098], [7.855, 7.819, 10.005], [3.788, 5.553, 2.147], [3.947, 2.304, 8.334], [5.79, 8.02, 3.507], [4.117, 10.36, 4.815]], "O": [[6.726, 2.286, 3.49], [2.621, 4.081, 2.045], [5.101, 2.86, 7.051], [6.117, 9.506, 2.624], [7.968, 9.953, 4.85], [3.056, 5.99, 3.728], [9.494, 3.747, 2.955], [8.587, 6.446, 6.27], [8.962, 6.183, 2.427], [6.83, 1.446, 0.904], [9.548, 2.292, 0.748], [6.407, 3.399, 9.622], [2.039, 4.781, 6.008], [9.271, 1.676, 4.032], [8.722, 5.039, 9.512], [3.946, 3.053, 10.007], [9.542, 7.765, 9.177], [10.539, 5.295, 7.731], [8.814, 2.443, 8.618], [6.425, 0.93, 8.246], [8.612, 0.27, 2.064], [7.061, 9.425, 9.695], [3.135, 5.937, 0.498], [0.603, 2.951, 9.308], [1.274, 2.607, 3.875], [7.398, 2.099, 6.13], [1.87, 1.823, 1.131], [10.532, 2.785, 6.416], [8.708, 0.085, 7.224], [6.001, 9.432, 7.001], [2.737, 9.507, 1.556], [1.684, 10.615, 10.151], [5.158, 4.405, 1.663], [4.292, 1.684, 1.524], [4.124, 3.045, 4.171], [4.76, 8.713, 4.71], [0.229, 4.622, 0.571], [8.061, 8.525, 1.009], [6.907, 6.404, 0.219], [2.24, 4.941, 8.877], [2.741, 7.359, 6.477], [4.355, 8.382, 8.543], [0.598, 10.074, 7.815], [7.39, 6.903, 8.465], [5.172, 6.764, 2.437], [0.138, 10.533, 5.27], [1.941, 8.455, 4.13], [5.051, 10.033, 0.215], [7.175, 7.011, 4.068], [1.706, 7.893, 9.102], [0.254, 7.513, 5.738], [5.331, 6.675, 6.299], [0.143, 5.407, 4.254], [6.507, 4.506, 4.795], [0.15, 9.074, 0.734], [3.981, 0.637, 9.015], [9.914, 8.61, 3.442], [9.778, 0.137, 9.679], [3.112, 0.567, 3.72], [3.267, 9.92, 6.301], [4.955, 5.659, 8.879], [7.104, 4.55, 7.435], [2.44, 2.512, 7.553], [0.523, 10.617, 2.7], [5.46, 0.758, 5.24], [0.94, 6.895, 2.152], [7.468, 3.827, 1.373]], "Ta": [[6.995, 10.046, 1.116], [1.147, 3.899, 7.44], [1.834, 6.373, 5.015], [0.342, 9.036, 9.507], [2.925, 2.236, 2.918], [5.726, 2.747, 5.153], [8.201, 2.274, 2.347], [5.411, 10.013, 8.866]], "Ti": [[10.582, 5.402, 2.224], [9.612, 10.394, 3.923], [7.06, 2.638, 7.963], [10.379, 3.078, 4.519], [6.853, 5.775, 6.059], [9.653, 3.58, 10.021], [7.113, 0.112, 6.176], [3.259, 0.192, 0.47], [4.444, 8.207, 6.57], [1.211, 8.779, 2.477], [6.632, 5.34, 9.246], [9.943, 0.94, 8.009], [5.563, 2.899, 0.648]], "Zr": [[3.259, 6.597, 9.313], [2.163, 3.863, 0.045], [0.15, 0.637, 0.842], [1.36, 9.242, 6.1], [9.288, 7.025, 4.411], [6.915, 5.676, 2.072]]}}, "structure_relaxed_by_dft": {"cubic_cell_side_angstrom": 10.604, "positions_angstrom": {"Al": [[9.038, 6.222, 8.025], [7.823, 7.762, 9.959], [3.77, 5.605, 2.084], [3.949, 2.307, 8.303], [5.787, 8.028, 3.464], [4.055, 10.316, 4.82]], "O": [[6.66, 2.185, 3.451], [2.571, 4.13, 2.036], [5.098, 2.862, 7.014], [6.147, 9.508, 2.607], [7.93, 9.91, 4.836], [3.226, 5.942, 3.737], [9.466, 3.661, 2.909], [8.547, 6.483, 6.204], [8.931, 6.092, 2.362], [6.826, 1.435, 0.851], [9.526, 2.305, 0.727], [6.354, 3.41, 9.559], [1.976, 4.78, 5.926], [9.224, 1.664, 4.031], [8.638, 5.038, 9.476], [3.897, 3.074, 9.96], [9.499, 7.719, 9.116], [10.392, 5.177, 7.659], [8.777, 2.426, 8.617], [6.416, 0.92, 8.181], [8.639, 0.265, 2.0], [7.033, 9.368, 9.654], [2.999, 6.064, 0.499], [0.623, 2.964, 9.301], [1.244, 2.62, 3.905], [7.392, 2.115, 6.092], [1.84, 1.847, 1.149], [10.504, 2.606, 6.485], [8.709, 0.125, 7.168], [6.006, 9.357, 6.974], [2.779, 9.5, 1.65], [1.706, 10.526, 10.169], [5.105, 4.45, 1.599], [4.281, 1.73, 1.537], [4.102, 3.103, 4.157], [4.76, 8.697, 4.68], [0.204, 4.679, 0.587], [8.092, 8.465, 0.99], [6.855, 6.376, 0.186], [2.171, 4.976, 8.822], [2.778, 7.264, 6.332], [4.313, 8.346, 8.485], [0.631, 10.189, 7.837], [7.327, 6.889, 8.403], [5.159, 6.825, 2.341], [0.166, 10.35, 5.341], [2.013, 8.527, 4.205], [5.044, 9.997, 0.214], [7.16, 6.981, 3.986], [1.612, 7.963, 8.616], [0.261, 7.446, 5.654], [5.338, 6.6, 6.22], [10.588, 5.126, 4.41], [6.571, 4.458, 4.678], [0.342, 8.813, 0.749], [3.982, 0.65, 8.986], [9.853, 8.631, 3.383], [9.763, 0.078, 9.688], [3.101, 0.62, 3.727], [3.279, 9.851, 6.336], [4.835, 5.686, 8.873], [7.084, 4.554, 7.371], [2.453, 2.518, 7.51], [0.558, 10.585, 2.721], [5.416, 0.755, 5.255], [0.859, 6.73, 2.891], [7.387, 3.786, 1.389]], "Ta": [[7.016, 9.995, 1.078], [1.187, 3.92, 7.393], [1.795, 6.346, 4.794], [0.309, 9.026, 9.484], [2.891, 2.281, 2.928], [5.713, 2.729, 5.097], [8.155, 2.221, 2.318], [5.388, 9.971, 8.81]], "Ti": [[10.472, 5.187, 2.313], [9.61, 10.37, 4.022], [7.04, 2.646, 7.906], [10.325, 3.074, 4.602], [6.862, 5.746, 5.941], [9.598, 3.594, 9.953], [7.073, 0.105, 6.168], [3.275, 0.192, 0.523], [4.446, 8.125, 6.505], [1.216, 8.811, 2.593], [6.532, 5.357, 9.174], [9.963, 1.025, 7.859], [5.551, 2.904, 0.642]], "Zr": [[3.15, 6.674, 9.233], [2.129, 3.874, 0.039], [0.136, 0.645, 0.847], [1.411, 9.058, 6.314], [9.31, 6.988, 4.325], [6.855, 5.671, 2.06]]}}, "run_times": ["melt and quench on the learned potential PET-MAD-S 1.6 (with VASP's single points, to correct its pressure), 6 runs (97 to 104 atoms): 7,873 to 8,875 s each on 4 vCPUs (AMD EPYC).", "r²SCAN+rVV10 relaxation in VASP, 6 runs (97 to 104 atoms): 266 to 3,216 s each on 16 vCPUs (AMD EPYC, Intel Xeon).", "r²SCAN response to a field in VASP, 4 runs (97 to 100 atoms): 1,732 to 2,848 s each on 16 vCPUs (AMD EPYC).", "r²SCAN+rVV10 force constants in VASP, 4 runs (97 to 100 atoms): 522 to 1,176 s each on 16 vCPUs (AMD EPYC, Intel Xeon).", "r²SCAN+rVV10 elastic constants in VASP, 6 runs (97 to 104 atoms): 957 to 3,424 s each on 16 vCPUs (AMD EPYC, Intel Xeon).", "HSE06 levels in VASP, 4 runs (97 to 100 atoms): 164 to 488 s each on 16 vCPUs (AMD EPYC, Intel Xeon).", "r²SCAN optical spectrum in VASP, 4 runs (97 to 100 atoms): 752 to 1,062 s each on 16 vCPUs (AMD EPYC).", "r²SCAN response to a field in VASP (again, by damped steps, as the Born charges had missed their sum rule) (100 atoms): 1,764 s on 16 vCPUs (Intel Xeon)."]}